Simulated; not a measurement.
{"formula": "BaSb2F12", "space_group": "P-1", "property": "point defect", "of": {"defect": "interstitial Ba"}, "method": {"name": "r²SCAN+rVV10 supercell at one k-point, searched from several starting structures in PBEsol, corrected for its size, and set against HSE06's band edges", "program": "VASP 6.6.1, with our DFT code for the band edges and the permittivity, and pydefect 0.10.1 for the correction", "known_error": "This sort of defect wasn't checked systematically, but donors' levels deeper than 0.1 eV were 0.4 eV from measured ones on average, and anion vacancies' 0.6 eV; formation energies were 0.5 eV off for Schottky and Frenkel pairs, nearly all in halides, and a like calculation of neutral oxygen vacancies was 0.8 eV off."}, "notes": ["Charges from +2 to 0 were calculated, in a supercell of 60 atoms whose images lie 9.8 Å apart. There, at one mean-value k-point, away from Γ, VASP relaxed four defect structures with PBEsol, and then, with r²SCAN+rVV10, the best at each charge that the defect held. A relaxation stops, often at its first step in the second functional, once it is predicted to gain under 4 meV more in the first or 8 meV in the second, and that gain is counted. One that runs out of steps may have up to 50 meV left. The size correction (after Kumagai and Oba) uses a static permittivity of 5.1 to 6.2 by axis.", "Only its likeliest places were calculated, so a lower one may have been missed.", "The remaining notes are on the crystal's structure and ground state.", "The gap of a halide in r²SCAN+rVV10 is typically 25 to 35% too narrow, by our tests."], "caution": "Some of these results are doubtful; see the notes after them.", "values": {"stable_charges": null, "transition_levels": null, "formation_energy_with_fermi_level_at_valence_band_top_eV": null, "formation_energy_with_fermi_level_in_mid_gap_eV": null}, "structure": {"cell": {"a": 4.916, "b": 4.924, "c": 8.864, "alpha": 101.96, "beta": 91.98, "gamma": 96.94}, "sites": [["Ba", "1a", 0, 0, 0], ["Sb", "2i", 0.4023, 0.3105, 0.7181], ["F", "2i", 0.1253, 0.4637, 0.8501], ["F", "2i", 0.1724, 0.9657, 0.7027], ["F", "2i", 0.2405, 0.4017, 0.547], ["F", "2i", 0.3116, 0.8524, 0.3812], ["F", "2i", 0.3781, 0.336, 0.2176], ["F", "2i", 0.4593, 0.7797, 0.092]], "relaxed_in": "r²SCAN+rVV10", "starting_structure": "a calculated one from the Materials Project"}, "ground_state": {"method": "r²SCAN+rVV10", "program": "our DFT code", "energy_above_hull_meV_per_atom": 0, "magnetic_order": "none"}, "notes_on_the_results": {"notes": ["The band edges are HSE06's, by our DFT code, 7.4 eV apart. Aligned by the mean electrostatic potential, HSE06's valence-band top lies 1.13 eV below r²SCAN+rVV10's, and its conduction-band bottom 0.51 eV above r²SCAN+rVV10's, whose gap is 5.75 eV with the supercell's settings. These values leave out spin–orbit coupling, which hardly changes the ground state's gap. Unless it is said below, a deep level stays put while those edges move, so its depth changes by that edge's shift.", "The defect's levels aren't settled, since at a charge of +2 and 0 the whole cell rearranged. Started from the same rearrangement, the perfect supercell gains nothing that matters in PBEsol, so the rearrangement is the defect's own, and reaches too far for this cell.", "These further numbers aren't settled. States at a charge of +2 and 0 aren't counted, since the whole cell rearranged. If they are counted, then by r²SCAN+rVV10's own states, at +2 and 0, (+2/0) lies 2.01 eV below the conduction-band bottom. The formation energy in mid-gap is then 0.79 eV, under the conditions of growth that favour the defect most.", "The remaining notes are on the crystal's structure and ground state.", "The crystal's relaxation began in space group P1 with 15 atoms in the primitive cell, and ended within 0.03 Å of the higher symmetry of space group P-1."]}, "run_times": {"this_property": ["Our DFT code, r²SCAN single point (15 atoms, 48 k-points): 14 s on 4 vCPUs (AMD EPYC).", "Our DFT code, r²SCAN single point (15 atoms, 192 k-points): 14 s on 16 vCPUs (AMD EPYC).", "Our DFT code, r²SCAN single point with band energies, 2 runs (15 atoms): 9 s (96 k-points, bands at 4 k-points) and 17 s (48 k-points, bands at 184 k-points) on 16 vCPUs (AMD EPYC).", "Our DFT code, r²SCAN single point with band energies (15 atoms, 48 k-points, bands at 37 k-points): 22 s on 4 vCPUs (AMD EPYC).", "Our DFT code, HSE06 single point with band energies (15 atoms, 24 k-points, bands at 3 k-points): 69 s on 16 vCPUs (AMD EPYC).", "Our DFT code, r²SCAN DFPT Γ-point phonons, permittivity and Born charges with their ground state (15 atoms, 48 k-points, further k-points of its own for the field's response): 32 s on 16 vCPUs (AMD EPYC).", "pydefect, finite-size charge corrections, 3 runs: 2 s each on 4 vCPUs, summing to 6 s.", "Its runs, timed or not, include those on the perfect crystal, and any on an element, but not those behind its hull of competing phases."]}}